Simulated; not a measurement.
{"formula": "Fe5Al3B2", "space_group": "P4/mbm", "property": "Bader charges", "method": {"name": "r²SCAN, with Bader's analysis of the density", "program": "our DFT code", "known_error": "In our tests on over 100 crystals, our DFT code's and VASP's mean charges of an element differed by 0.01 e in the median, and by about 0.3 e at most, in perchlorates, where our DFT code's match a calculation with all the electrons."}, "notes": ["Sites are numbered by element in the order of the structure's list, and are given only where an element's atoms differ by 0.05 e or more.", "A Bader charge is not an oxidation state: in a salt it's usually smaller, and in an alloy it also counts how the atoms share the space.", "Our own script averages the atoms' charges, and gives any maximum of the density on a bond between two like atoms of a non-metal or metalloid to those atoms.", "Electrons between the atoms, as in an electride, count as an atom's unless the density has a maximum there.", "The remaining notes are on the crystal's structure and ground state.", "r²SCAN puts the magnetic metals Cr, Fe and Co too low in energy beside many of their compounds, so one that has been made can seem unstable, most of all where that element is among its competing phases.", "r²SCAN can give a metal moments that are too large, or that the real one lacks, and can choose the wrong order."], "values": {"mean_charges_e": {"Fe": -0.64, "Al": 1.75, "B": -1.01}, "charges_of_unlike_sites_e": {"Fe1": -0.47, "Fe2": -0.69, "Al1": 1.65, "Al2": 1.8}, "mean_basin_volumes_Å3": {"Fe": 13.7, "Al": 6.5, "B": 9.7}}, "structure": {"cell": {"a": 8.658, "c": 2.866}, "sites": [["Fe", "2c", 0, 0.5, 0.5], ["Fe", "8j", 0.0664, 0.2182, 0.5], ["Al", "2a", 0, 0, 0], ["Al", "4g", 0.1773, 0.6773, 0], ["B", "4g", 0.3761, 0.8761, 0]], "relaxed_in": "r²SCAN", "starting_structure": "a calculated one from the Alexandria database"}, "ground_state": {"method": "r²SCAN", "program": "our DFT code", "energy_above_hull_meV_per_atom": 114, "magnetic_order": "antiferromagnetic"}, "run_times": {"this_property": ["Our DFT code, r²SCAN single point with Bader charges (40 atoms, 192 k-points, spin-polarised): 3.3 min on 16 vCPUs (AMD EPYC)."]}}